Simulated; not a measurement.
{"formula": "Cs(O2)4", "space_group": "C2/m", "property": "phonon spectrum", "method": {"name": "harmonic phonons by finite displacements in r²SCAN", "program": "Our DFT code for the forces and phonopy 4.13 for the interpolation, with our own scripts for the force constants and sums", "known_error": "In our tests of r²SCAN, 11 of 136 crystals with a measured structure had an imaginary mode, and in 7 crystals whose lowest mode was at 20i to 73i cm⁻¹, VASP's lay within 9 cm⁻¹ of it."}, "notes": ["The electrons are smeared by 0.15 eV, which weakens any anomaly that comes from the Fermi surface.", "r²SCAN can invent an imaginary mode in a magnetic metal: in our test it gave a stable ferromagnet (hcp Co) a large one, in two programs.", "The k-points can move a metal's low modes far: in our tests a denser mesh raised one by half in one metal, and made a large imaginary one real in another.", "The spectrum is that of this magnetic state, and weak moments that the real metal lacks could hide an instability.", "Wavevectors q are in the reciprocal axes of the conventional cell.", "The remaining notes are on the crystal's structure and ground state.", "r²SCAN can give a metal moments that are too large, or that the real one lacks, and can choose the wrong order."], "caution": "Some of these results are doubtful; see the notes after them.", "structure": {"cell": {"a": 8.828, "b": 6.912, "c": 5.983, "beta": 124.32}, "sites": [["Cs", "2a", 0, 0, 0], ["O", "8j", 0.046, 0.4112, 0.7703], ["O", "8j", 0.2021, 0.0896, 0.662]], "relaxed_in": "r²SCAN", "starting_structure": "a guess, made by putting other elements into another crystal's structure, and relaxing or resizing it with learned potentials"}, "values": {"has_imaginary_modes": null, "highest_frequency_cm-1": 1514, "optical_frequencies_at_gamma_cm-1": [44, 54, 63, 69, 75, 75, 96, 108, 114, 124, 131, 152, 153, 157, 168, 168, 186, 188, 217, 227, 1246, 1313, 1327, 1514], "frequencies_at_zone_boundary_cm-1": {"q = (1, 0, 0)": [11, 31, 39, 55, 71, 72, 75, 88, 89, 107, 108, 112, 119, 133, 143, 148, 148, 163, 170, 195, 196, 206, 212, 1311, 1334, 1347, 1419], "q = (1/2, 1/2, 0)": [13, 33, 40, 52, 52, 57, 73, 79, 95, 99, 108, 114, 121, 135, 142, 148, 159, 168, 170, 189, 193, 211, 220, 1276, 1337, 1371, 1442], "q = (1/2, 1/2, 1/2)": [14, 37, 42, 48, 56, 61, 62, 83, 90, 98, 106, 118, 120, 140, 141, 148, 154, 167, 172, 192, 192, 213, 217, 1288, 1308, 1402, 1409], "q = (0, 0, 1/2)": [20, 34, 36, 39, 45, 61, 66, 76, 81, 90, 114, 124, 127, 142, 142, 144, 163, 164, 167, 179, 187, 221, 223, 1270, 1306, 1412, 1415], "q = (1, 0, 1/2)": [30, 37, 38, 42, 54, 65, 76, 88, 90, 103, 105, 108, 110, 138, 139, 147, 156, 167, 176, 193, 198, 206, 214, 1282, 1337, 1385, 1408]}, "dispersion_cm-1": {"(ζ, 0, 0)": {"ζ = 0": [0, 0, 0, 44, 54, 63, 69, 75, 75, 96, 108, 114, 124, 131, 151, 153, 157, 168, 168, 186, 188, 217, 227, 1246, 1313, 1327, 1514], "ζ = 1/2": [13, 21, 37, 54, 56, 66, 70, 78, 87, 100, 111, 117, 117, 136, 141, 148, 156, 167, 170, 185, 194, 212, 221, 1275, 1323, 1350, 1464], "ζ = 1": [11, 31, 39, 55, 71, 72, 75, 88, 89, 107, 108, 112, 119, 133, 143, 148, 148, 163, 170, 195, 196, 206, 212, 1311, 1334, 1347, 1419]}, "(0, ζ, 0)": {"ζ = 0": [0, 0, 0, 44, 54, 63, 69, 75, 75, 96, 108, 114, 124, 131, 151, 153, 157, 168, 168, 186, 188, 217, 227, 1246, 1313, 1327, 1514], "ζ = 1/2": [13, 30, 36, 48, 62, 65, 71, 82, 85, 98, 101, 119, 120, 134, 144, 152, 154, 168, 169, 190, 194, 211, 219, 1284, 1328, 1338, 1468], "ζ = 1": [11, 31, 39, 55, 71, 72, 75, 88, 89, 107, 108, 112, 119, 133, 143, 148, 148, 163, 170, 195, 196, 206, 212, 1311, 1334, 1347, 1419]}, "(0, 0, ζ)": {"ζ = 0": [0, 0, 0, 44, 54, 63, 69, 75, 75, 96, 108, 114, 124, 131, 151, 153, 157, 168, 168, 186, 188, 217, 227, 1246, 1313, 1327, 1514], "ζ = 1/4*": [8, 14, 26, 38, 51, 53, 65, 81, 84, 98, 112, 114, 124, 136, 147, 147, 161, 166, 167, 183, 188, 219, 224, 1258, 1309, 1353, 1481], "ζ = 1/2": [20, 34, 36, 39, 45, 61, 66, 76, 81, 90, 114, 124, 127, 142, 142, 144, 163, 164, 167, 179, 187, 221, 223, 1270, 1306, 1412, 1415]}}, "density_of_states": {"bin_width_cm-1": 100, "percent_of_modes": [32, 43, 7, 0, 0, 0, 0, 0, 0, 0, 0, 0, 4, 7, 4, 0], "percent_imaginary": 2.8}, "mean_frequency_cm-1": null, "zero_point_energy_meV_per_atom": null, "vibrational_entropy_J_per_K_mol_atoms": null, "isochoric_heat_capacity_J_per_K_mol_atoms": null}, "ground_state": {"method": "r²SCAN", "program": "our DFT code", "energy_above_hull_meV_per_atom": 0, "magnetic_order": "antiferromagnetic", "kind_of_order_is_decided_in_this_method": false}, "notes_on_the_results": {"notes": ["The force constants are from frozen waves at 6 distinct wavevectors, on a superlattice that is at least 11 Å across. The softest waves were calculated again with more k-points. 7 further waves were calculated apart, and the interpolation doesn't use them.", "It isn't settled whether any mode is imaginary. Although no mode is imaginary at the wavevectors that were calculated, the interpolation makes 2.8% of the modes between them imaginary, down to 97i cm⁻¹. Calculated directly at q = (0, 1/2, 1/2), where it gave 97i, the lowest mode is 26 cm⁻¹. At its other dips, calculated directly, the lowest mode is 22 cm⁻¹ at q = (1/2, 0, −1/4), 22 cm⁻¹ at q = (1/2, 0, 1/4), 13 cm⁻¹ at q = (1/2, 0, 0), 12 cm⁻¹ at q = (0, 1/2, 1/4), 13 cm⁻¹ at q = (0, 1/2, 0), 23 cm⁻¹ at q = (1/2, 0, −1/2) and 15 cm⁻¹ at q = (3/4, 1/4, −1/4). The interpolation dips at q = (3/4, 1/4, −1/2), q = (1/4, 1/4, 0), q = (1/3, 1/3, 1/3), q = (1/4, 1/4, −1/4), q = (0, 0, 1/8) and q = (1/4, 3/4, −1/8) too, where there is no direct result.", "The zone's boundary is listed only where a wave doubles the cell. The softest mode there has 89% of its kinetic energy on Cs and 11% on O. Cs moves furthest.", "The sums over the modes don't count as values, since they need every mode to be real, which is in doubt. With every imaginary mode, which is 2.8% of all, taken as a real one of the same size, the sums over the zone give a mean frequency of 299 cm⁻¹, a zero-point energy of 55.7 meV per atom, and at 298 K an entropy of 37.9 and a heat capacity of 20.8 J/(K·mol of atoms). The lowest gap in the spectrum runs from 199 to 206 cm⁻¹.", "It's calculated as a metal, without LO–TO splitting, so if the real crystal has a gap, the top of each band of modes may be too low.", "The forces are those of its calculated antiferromagnetic order at 0 K.", "The dispersion's lines are in the reciprocal axes of the conventional cell, and run from Γ up to the wave that doubles the primitive cell. A point with * is interpolated, which is least sure for the lowest branches, and can make a real mode imaginary. Here the interpolation may well make the lowest modes too soft.", "The remaining notes are on the crystal's structure and ground state.", "The crystal's relaxation began in space group C2 with 9 atoms in the primitive cell, and ended within 0.03 Å of the higher symmetry of space group C2/m.", "The magnetic order is undecided, since the lowest states are too close to rank with confidence.", "The crystal's O₂ or O₃ groups have unpaired electrons, which r²SCAN spreads into a band. The superoxides of K, Rb and Cs are really insulators (Kováčik et al., 2012, arXiv:1206.1423), and this crystal may well be one too."]}, "run_times": {"this_property": ["Our DFT code, r²SCAN single point, 195 runs (spin-polarised): from 13 s (18 atoms, 240 k-points) to 8.8 min (36 atoms, 120 k-points) on 16 vCPUs, summing to 9.0 h.", "phonopy, phonon spectrum and thermal properties from given force constants (9 atoms): 1 s on 4 vCPUs (AMD EPYC).", "phonopy, phonon density of states from given force constants (9 atoms): 1 s on 4 vCPUs (Intel Xeon).", "phonopy, phonon dispersion from given force constants (9 atoms): 1 s on 4 vCPUs (Intel Xeon).", "Together these used 144 vCPU-hours."]}}